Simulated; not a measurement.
{"property": "binding of a point defect to a dislocation", "host": "GaN", "host_structure": "wurtzite", "dislocation": "threading edge (a-type) dislocation", "burgers_vector": "1/3⟨11-20⟩, 3.18 Å long", "line": "[0001]", "glide_plane": "{1-100}", "form": "8 ring (rings as seen along the line), which in r²SCAN lies 0.12 eV/Å above the lowest form found", "defect": "P in place of N", "series": ["Substitutes for N, and its vacancy, at the threading edge (a-type) dislocation (8 ring) in GaN, by defect", "P in place of N at the dislocations of GaN, by dislocation"], "definition": "The defect's energy in the perfect crystal less that at its best place found at the core, each over the same cell without it, so that a positive value means attraction. The defect is defined by the atoms added and removed, and may take any shape. The main value has the Fermi level at the middle of each method's own gap, and on each side the charge that HSE06 makes stable there, among those found. The cores' own bands keep their filling.", "cell": "A periodic cell of 680 atoms, 10.4 Å long along the line, has two straight dislocations of opposite sign. Each lies 18 Å from the nearest other, and the cell was strained to cancel its mean stress, except along the line. One dislocation takes the defect.", "method": "Plane-wave PAW DFT in our DFT code, at 0 K, with no vibrations or spin–orbit coupling. Every run has a cutoff of 330 eV (the middle of its fade, and below the program's default for many elements) and Gaussian smearing of 0.01 eV. r²SCAN relaxed the structures, at its own lattice. The values in HSE06 and a dielectric-dependent r²SCAN hybrid (18.4% exact exchange, which is 1/ε∞ in r²SCAN) are single points on those. Each supercell's energy follows our DFT code's search for lower electronic states, magnetic ones included. The reference is a perfect supercell of 672 atoms with the same length along the line. Forces are under 0.02 eV/Å, at the k-point (¼, ¼, ¼). Charged cells have Kumagai and Oba's correction, with r²SCAN's static permittivity (a mean of 9.9), and the two cells are aligned by the potential at the atoms farthest from the cores. A charge counts only where our own test finds its carriers bound to the defect, and not spread through the cell or along a core. A carrier that only a hybrid's own relaxation would trap is missed.", "search": "At the core the learned potential PET-MAD made 60 relaxations, from unlike sites and from random leaps. At each charge of the main search another learned potential relaxed 40 starts. DFT relaxed 25 structures: the lowest of those and some sites picked for their strain or bonding, and at other charges its own lowest and some with a bond opened. The perfect crystal was searched likewise, with 6 in DFT.", "known_errors": "This kind of calculation missed its small check against measurements. In Si, r²SCAN binds neutral O 44% and neutral B 90% more strongly than measured, and neutral Au 53% more weakly, though measurements average over sites. A weaker check of sites, mostly against images of nitride alloys, passed with 9 of 10: in eight cases in GaN, AlN and diamond (four from one experiment) r²SCAN puts the solute on the observed side of the core, as its size alone would, and in GaN it picks the dislocation that gathers more Al, but not the one that gathers more Mg. Binding energies in other hosts, and the charge levels, are unchecked. In 15 repeats, a cell with 1.8 times the atoms changed r²SCAN's binding by 0.025 eV (3%) on average, and by up to 0.08 eV (20%) for a charged dopant in GaAs. In 5, a longer line changed it by 0.016 eV (1%) on average. In 29 random cases, two searches from different seeds, one twice as wide and neither with exchanges of atoms, gave main values within 0.05 eV in 25. For a vacancy and an interstitial in SiC they differed by 0.6 and 0.7 eV (19 and 66%). In 6 cases the energy at some charge differed by over 0.1 eV, so the other charges and the levels are less sure. On 67 bindings in 14 semiconductors, r²SCAN in VASP differed by 0.024 eV (2%) on average, and at most by 0.18 eV (43%), for Cu in InP. That leaves out five in which VASP ended in another spin state, and those in which it gave no value. In 58 tests of r²SCAN, PBEsol and RPBE on small cells, these settings gave forces within 0.5% of those at 600 eV with the default cores.", "doubts": ["Some of these results are doubtful; see the notes after them."], "charge": {"at_the_core": 0, "in_the_perfect_crystal": 0}, "binding_energy_eV": {"r²SCAN": 3.14, "HSE06": 3.18, "dielectric-dependent r²SCAN hybrid": 3.04}, "by_charge": {"+2": {"r²SCAN at the core": "1 N at 1.77 Å, 0.0 μB", "r²SCAN in the perfect crystal": "1 N + 3 Ga at 1.92–2.24 Å, 0.0 μB, and metastable, as freeing carriers to a band gains 1.19 eV"}, "+1": {"r²SCAN at the core": "1 N at 1.77 Å, 1.0 μB", "r²SCAN in the perfect crystal": "4 Ga at 2.21–2.22 Å, 1.0 μB", "binding_eV": {"r²SCAN": 3.79}}, "0": {"r²SCAN at the core": "1 N at 1.78 Å, 0.0 μB", "r²SCAN in the perfect crystal": "4 Ga at 2.20–2.21 Å, 0.0 μB", "binding_eV": {"r²SCAN": 3.14, "HSE06": 3.18}}, "−1": {"r²SCAN at the core": "1 N at 1.78 Å, 1.0 μB", "r²SCAN in the perfect crystal": "not calculated"}, "−2": {"r²SCAN at the core": "1 N at 1.81 Å, 0.0 μB", "r²SCAN in the perfect crystal": "leaves electrons in a band"}}, "charge_levels": {"about": "Transitions between the charges that count, in eV above the perfect crystal's valence edge, so with no shallow, hydrogen-like ones. HSE06 has only the charges that r²SCAN makes stable, or nearly so, in or near its gap, at the core or in the crystal. The core's are given only within the window in which the clean core stays neutral, as judged by the clean array's bands and by opening or forming a bond to trap two carriers, with like trials of one. Here it's narrowed by a deeper trap, which separate runs found by relaxing a guest's charged form without the guest.", "r²SCAN": {"crystal's_gap": 2.37, "in_the_perfect_crystal": "none found", "window": [0.5, 2.03], "at_the_core": {"+2/0": 0.83, "0/−2": 1.98}, "binding_eV_with_the_Fermi_level_at_the_window's_ends": [3.8, 3.24]}, "HSE06": {"crystal's_gap": 3.21, "in_the_perfect_crystal": {"+1/0": 0.04}, "window": [0.65, 2.76], "at_the_core": {"+2/0": 1.37, "0/−2": 2.56}, "binding_eV_with_the_Fermi_level_at_the_window's_ends": [4.61, 3.57]}}, "by_place": {"about": "r²SCAN's binding at each unlike place that it relaxed, with the charge 0 there and in the perfect crystal. It leaves out 1 where the defect didn't hold that charge or the other dislocation changed, which may be lower.", "columns": ["x from the core's middle (Å)", "y", "the clean site's volume (% over the crystal's)", "nearest atoms", "binding (eV)"], "rows": [[1.1, 1.6, 4.4, "1 N at 1.78 Å", 3.14], [0.2, 1.3, 4.4, "1 N at 1.71 Å", 2.72], [-0.1, 2.2, 10.5, "4 Ga + 1 N at 2.28–2.72 Å", 2.71], [1.6, 1.6, 15.1, "5 Ga at 2.29–2.62 Å", 2.68], [0.0, 1.4, 10.5, "1 N at 1.76 Å", 2.63], [0.1, 1.2, 4.4, "1 N at 1.76 Å", 2.1], [13.5, -0.6, -0.8, "4 Ga at 2.20–2.21 Å", -0.16, "between the dislocations"]]}, "structures_in_r²SCAN": {"about": "Of the main states. Atoms are given in Å from the guest, with z along the line, and at the core y normal to {1-100}. The crystal's nearest neighbours are 1.95 Å apart. A Löwdin charge depends on its basis, and suits only a comparison of the two places.", "clean_core": {"period_ang": 5.18, "in_5.18_ang_of_line": {"rings_of_3_4_5_or_7_atoms": {}, "atoms_without_their_four_usual_neighbours": {"Ga bonded to 3 N": 1, "N bonded to 3 Ga": 1}}, "shortest_and_longest_bonds_ang": {"Ga–N": [1.82, 2.22]}, "least_and_greatest_bond_angle_deg": [90, 129]}, "at_the_core": {"ang_from_the_core's_middle": 1.9, "side": "away from the extra half-plane (stretched)", "clean_site's_Voronoi_volume_percent_over_the_crystal's": 4.4, "clean_site's_neighbours": {"Ga": 3}, "electron's_potential_energy_at_the_clean_site_over_the_far_atoms'_eV": 0.89, "ang_off_its_site": 2.75, "host_atoms_that_moved_over_0.3_bonds": 6, "Lowdin_charge_e": 0.34, "moment_added_to_the_cell_muB": 0.0, "atoms": ["P 0.00 0.00 0.00", "N 1.37 -0.27 -1.10", "Ga -1.93 1.12 -0.37", "Ga -0.97 -2.11 -0.19", "Ga 1.28 -0.20 2.07", "N -1.93 1.01 1.54", "Ga 1.83 -2.07 -0.43", "Ga 2.74 1.01 -0.45", "N 1.70 -2.01 1.48", "N 2.72 0.98 1.49", "N 0.40 -3.10 -1.10", "Ga 1.36 -0.31 -3.02", "N -1.43 2.89 -1.06"]}, "in_the_perfect_crystal": {"nearest_atoms": "4 Ga at 2.20–2.21 Å", "ang_off_its_site": 0.02, "host_atoms_that_moved_over_0.3_bonds": 0, "Lowdin_charge_e": -0.21, "moment_added_to_the_cell_muB": 0.0, "relaxation_volume_from_the_cell's_pressure_ang3": 14.3, "atoms": ["P 0.00 0.00 0.00", "Ga 0.00 -2.08 0.74", "Ga -1.80 1.04 0.74", "Ga 1.80 1.04 0.74", "Ga 0.00 0.00 -2.21", "Ga 0.00 0.00 3.20", "N 1.63 0.94 -2.66", "N 0.00 -1.89 -2.66", "N -1.63 0.94 -2.66", "N -1.64 2.83 0.02", "N 3.27 0.01 0.02", "N 1.64 2.83 0.02", "N -3.27 0.01 0.02", "N 1.63 -2.84 0.02", "N -1.63 -2.84 0.02", "N 1.64 0.95 2.67", "N 0.00 -1.89 2.67", "N -1.64 0.95 2.67"]}}, "notes_on_the_results": {"doubts": ["With the guest replaced by N again, with or without one displaced atom put back on its site, the dislocation relaxed up to 0.29 eV below the clean cell in r²SCAN. In every method such a fall is taken off the binding of each state whose core has changed in that way, which for the main one is 0.29 eV in r²SCAN, 0.48 eV in HSE06 and 0.87 eV in the dielectric-dependent r²SCAN hybrid. A state that is only about halfway there is unsure by the whole fall, and a level includes any difference between its two charges' falls.", "Atoms over two bonds from the defect moved by up to 0.8 Å, so the core has shifted or been rebuilt, and the value holds for one defect in each 10 Å of line."]}, "run_times": ["r²SCAN relaxation of the host alone in the dipole's cell, with a search for lower electronic states, in our DFT code (680 atoms): 1,029 s on 32 vCPUs (AMD EPYC).", "a search of a defect's sites and shapes, with the learned potential PET-MAD, 2 runs (672 to 680 atoms): 231 to 258 s each on 16 vCPUs (AMD EPYC, Intel Xeon).", "r²SCAN relaxation of the defect in the dipole's cell, with a search for lower electronic states, in our DFT code, 25 runs (680 atoms): 38 to 190 s each on one H100.", "relaxations with a learned potential, and not DFT, 9 runs (672 to 680 atoms): 3 to 34 s each on one shared H100.", "r²SCAN relaxation of the host after the guest has left, in the dipole's cell, with a search for lower electronic states, in our DFT code, 7 runs (680 atoms): 42 to 144 s each on one H100.", "r²SCAN relaxation of the host after the guest has left, in the dipole's cell, with a search for lower electronic states, in our DFT code, 2 runs (680 atoms): 1,116 to 1,140 s each on 32 vCPUs (AMD EPYC).", "HSE06 single point of the defect in the dipole's cell, with a search for lower electronic states, in our DFT code, 4 runs (680 atoms): 87 to 107 s each on one H100.", "HSE06 single point of the host alone in the dipole's cell, with a search for lower electronic states, in our DFT code (680 atoms): 77 s on one H200.", "HSE06 single point of the host after the guest has left, in the dipole's cell, with a search for lower electronic states, in our DFT code, which lacked memory, which ended unfinished: 882 s on 60 vCPUs (Intel Xeon).", "HSE06 single point of the host after the guest has left, in the dipole's cell, with a search for lower electronic states, in our DFT code (680 atoms): 86 s on one H100.", "r²SCAN relaxation of carriers that the clean core traps, in the dipole's cell, with a search for lower electronic states, in our DFT code, 2 runs (680 atoms): 3,060 to 13,334 s each on 32 vCPUs (AMD EPYC).", "r²SCAN relaxation of carriers that the clean core traps, in the dipole's cell, with a search for lower electronic states, in our DFT code, 7 runs (680 atoms): 47 to 89 s each on one H100.", "HSE06 single point of carriers that the clean core traps, in the dipole's cell, with a search for lower electronic states, in our DFT code (680 atoms): 86 s on one H100.", "dielectric-dependent r²SCAN hybrid single point of the defect in the dipole's cell, with a search for lower electronic states, in our DFT code (680 atoms): 110 s on one H100.", "dielectric-dependent r²SCAN hybrid single point of the host alone in the dipole's cell, with a search for lower electronic states, in our DFT code (680 atoms): 110 s on one H100.", "dielectric-dependent r²SCAN hybrid single point of the host after the guest has left, in the dipole's cell, with a search for lower electronic states, in our DFT code (680 atoms): 109 s on one H100.", "r²SCAN relaxation of the host alone in the perfect supercell, with a search for lower electronic states, in our DFT code (672 atoms): 531 s on 32 vCPUs (AMD EPYC).", "r²SCAN relaxation of the defect in the perfect supercell, with a search for lower electronic states, in our DFT code, 6 runs (672 atoms): 37 to 116 s each on one H100.", "HSE06 single point of the defect in the perfect supercell, with a search for lower electronic states, in our DFT code, 2 runs (672 atoms): 82 to 136 s each on one H100.", "HSE06 single point of the host alone in the perfect supercell, with a search for lower electronic states, in our DFT code (672 atoms): 81 s on one H100.", "dielectric-dependent r²SCAN hybrid single point of the defect in the perfect supercell, with a search for lower electronic states, in our DFT code (672 atoms): 105 s on one H100.", "dielectric-dependent r²SCAN hybrid single point of the host alone in the perfect supercell, with a search for lower electronic states, in our DFT code (672 atoms): 99 s on one H200."]}